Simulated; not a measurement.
{"formula": "Cs2BeVS4", "space_group": "Fddd", "property": "orbital make-up of the electronic states", "method": {"name": "r²SCAN+rVV10, with Löwdin's projections of the states", "program": "our DFT code", "known_error": "In our tests on 61 crystals, our DFT code and VASP agreed within 0.05 eV on a centre and 1 point on a share nine times in ten, but another choice of orbitals often changes a share by 10 to 60% of itself, and typically moves a centre by 0.1 eV, or by 0.3 for an early metal's d and 0.7 for a metal's p."}, "notes": ["Our DFT code projects the states on free atoms' orbitals, made orthogonal by Löwdin's method, and our own script averages over energy, so counts and shares are approximate.", "A shell's centre is the mean energy of the middle 80% of its filled states, over all its element's atoms, and its marks are the means around their 10% and 90% points. Its count includes its share of the bonds, so a formally empty shell has one too.", "Energies are from the Fermi level, and states are counted down to −17 eV. A shell may have gaps between its marks, so its centre is a mean and needn't be a level. Weight in a distant band can pull a mark far out, and the centre too.", "Densities of states are of both spins, and are converged to about 5%, except beside narrow peaks and in dips. Those at the Fermi level are averaged over about 0.1 eV, so beside a steep edge they take in its tail.", "The empty d shell of Cs isn't projected on, though those of Ca, Sr and Ba are. So the other atoms' figures take in part of that weight, and can read up to about a fifth higher than they would beside one of those three.", "The rest of the states lies in shells that aren't named, such as most elements' outer s, or in no orbital, as between the atoms. Most metals' empty p shells aren't projected on, so their neighbours' counts and shares take in part of that weight.", "These states are calculated without spin–orbit coupling, which would split Cs 5p.", "The remaining notes are on the crystal's structure and ground state.", "Without a U, r²SCAN+rVV10 can turn an insulating sulfide or selenide with moments into a metal, as r²SCAN did GaV₄S₈ in our tests, though most such metals had no gap in HSE06 either.", "r²SCAN+rVV10 can give a metal moments that are too large, or that the real one lacks, and can choose the wrong order."], "caution": "The crystal's structure or ground state is in some doubt; see the notes after the results.", "structure": {"origin_choice": 2, "cell": {"a": 5.473, "b": 13.649, "c": 24.389}, "sites": [["Cs", "16g", 0.125, 0.125, 0.3008], ["Be", "8a", 0.125, 0.125, 0.125], ["V", "8b", 0.125, 0.125, 0.625], ["S", "32h", 0.1151, 0.2872, 0.4232]], "relaxed_in": "r²SCAN+rVV10", "starting_structure": "a calculated one from the Alexandria database"}, "values": {"filled_shells": {"Cs 5p": {"electrons_per_atom": 6.0, "centre_eV": -9.13, "lower_mark_eV": -9.3, "upper_mark_eV": -8.9}, "V 3d": {"electrons_per_atom": 3.7, "centre_eV": -3.19, "lower_mark_eV": null, "upper_mark_eV": -0.3}, "S 3p": {"electrons_per_atom": 4.7, "centre_eV": -3.39, "lower_mark_eV": -4.9, "upper_mark_eV": -2.1}}, "states_at_the_fermi_level_per_eV_per_atom": 0.36, "mean_states_per_eV_per_atom_in_ranges_from_the_fermi_level": {"−1.5 to 0 eV": 0.083, "−0.3 to 0 eV": 0.22, "0 to 0.3 eV": 0.37, "0 to 1.5 eV": 0.43}, "shares_at_the_fermi_level_percent": {"V 3d": 66, "S 3p": 29, "the rest": 5}, "states_at_the_fermi_level_per_eV_per_atom_of_its_element": {"V 3d": 1.89, "S 3p": 0.21}}, "ground_state": {"method": "r²SCAN+rVV10", "program": "our DFT code", "energy_above_hull_meV_per_atom": 46, "magnetic_order": "ferromagnetic", "kind_of_order_is_decided_in_this_method": false}, "notes_on_the_results": {"notes": ["Part of V 3d lies far down, among the s bands, which pull its lower mark down to −6.6 eV, so that isn't given as a value.", "Within 1.5 eV of the Fermi level the density of states, per eV and atom and averaged over about 0.1 eV, is highest (1.60) at +1.45 eV. Unaveraged, it is under 0.002, as in a gap or a very light band, from about −1.57 to −0.72 eV.", "The remaining notes are on the crystal's structure and ground state.", "The magnetic order is undecided, since the lowest states are too close to rank with confidence."]}, "run_times": {"this_property": ["Our DFT code, r²SCAN+rVV10 single point with density of states (16 atoms, 7×7×7 k-mesh, 13×13×13 k-mesh for the density of states, spin-polarised): 4.3 min on 16 vCPUs (Intel Xeon)."]}}